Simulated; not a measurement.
{"formula": "SrMnGe2O6", "space_group": "C2/c", "property": "band gap and magnetic moments under pressure", "method": {"name": "r²SCAN+U (U = 1.7 eV on Mn), from cells of slightly less and more volume with the shape and atoms relaxed, at 0 K", "program": "dft", "known_error": "In our tests of r²SCAN on nine mostly stiff crystals without moments, the gap's dE/d ln V was on average 1.0 eV from the measured one and its dE/dP 7 meV per GPa, though a soft crystal's error per GPa can be many times that, and those tests say nothing of a magnet's slopes."}, "notes": ["The remaining notes are on the crystal's structure and ground state.", "In our tests on oxides of divalent Mn or Ni, the gap in r²SCAN with a U was mostly too narrow, by up to 1.8 eV.", "r²SCAN+U can choose the wrong magnetic order, or give one to a crystal that really has none."], "values": {"gap_slope_with_pressure_meV_per_GPa": -11.5, "gap_slope_with_log_volume_eV": 1.16, "least_direct_gap_slope_with_log_volume_eV": 1.16, "log_moment_slope_with_log_volume": 0.03, "hydrostatic_bulk_modulus_GPa": 101}, "structure": {"cell": {"a": 10.395, "b": 9.42, "c": 5.529, "beta": 104.74}, "sites": [["Sr", "4e", 0, 0.1914, 0.25], ["Mn", "4e", 0, 0.5936, 0.25], ["Ge", "8f", 0.2178, 0.0953, 0.7812], ["O", "8f", 0.1108, 0.413, 0.1392], ["O", "8f", 0.142, 0.2544, 0.6823], ["O", "8f", 0.1465, 0.0219, 0.0181]], "relaxed_in": "r²SCAN+U (U = 1.7 eV on Mn)", "starting_structure": "a calculated one from the Materials Project"}, "ground_state": {"method": "r²SCAN+U", "program": "dft", "energy_above_hull_meV_per_atom": 0, "band_gap_eV": 1.97, "magnetic_order": "antiferromagnetic"}, "notes_on_the_results": {"notes": ["With 2% less and more volume (steps of 0.02 in ln V), and the shape and atoms relaxed, in the same magnetic order, the pressure changes by +2.10 and −1.92 GPa, which is a bulk modulus of 101 GPa. Each 1% of volume changes a by 0.28%, b by 0.43% and c by 0.33%, and the angles too.", "The r²SCAN+U gap changes by −24 meV when squeezed and by +23 meV when stretched, so dE/d ln V is 1.16 eV and dE/dP is −11.5 meV per GPa.", "The least direct gap changes by −24 meV when squeezed and by +23 meV when stretched, so its dE/d ln V is 1.16 eV and its dE/dP is −11.6 meV per GPa.", "The integral of the spin density's size, which is 0.50 μB per atom, changes by −0.06% when squeezed and by +0.06% when stretched, so d ln m/d ln V is 0.03."]}, "run_times": {"this_property": ["r²SCAN+U relaxation in a fixed cell, 7 runs (40 atoms, 72 k-points, spin-polarised): from 61 s (2 steps) to 2.1 min (6 steps) on 16 vCPUs (AMD EPYC), summing to 10 min.", "r²SCAN+U single point with band energies, 3 runs (40 atoms, 72 k-points, bands at 73 k-points, spin-polarised): 81 s to 1.7 min each on 16 vCPUs (AMD EPYC), summing to 4.5 min.", "Together these used 3.9 vCPU-hours."]}}